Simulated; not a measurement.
{"formula": "Mo5SiP2", "space_group": "Immm", "property": "relaxed structure and formation energy", "method": {"name": "r²SCAN", "program": "dft", "known_error": "On compounds other than oxides and halides in our tests, it missed measured formation enthalpies by 0.06 eV per atom and volumes by 1.6% on average. Its competing phases and elements may have used any of our builds. Put on one zero, their energies agreed within 0.13 meV per atom in nine of ten, but about one magnetic run in fifty ended in another state."}, "notes": ["A learned potential took the relaxation's first steps, and DFT finished it. No distortion of lower symmetry was looked for, except any that an order of spins or orbitals brings, so the crystal may be unstable against one.", "The hull is built from a list of measured and predicted phases of these elements, in the same method. Most of those were relaxed by a learned potential and then loosely by DFT, which in a few left the potential's cell as it was.", "In our tests the cohesive energies of 22 transition metals missed by 0.4 eV per atom on average, and a compound carries its elements' errors in proportion.", "The states at the Fermi level are averaged over about 0.1 eV.", "A label such as Mo1 counts that element's sites, in the structure's order.", "The formation energy is relative to bcc Mo, diamond Si and black P (measured enthalpies usually start from red P or else from white P, which lies higher).", "Our list of phases has no other structure of this formula, so none was compared."], "structure": {"cell": {"a": 3.171, "b": 6.295, "c": 11.756}, "sites": [["Mo", "2a", 0, 0, 0], ["Mo", "8l", 0, 0.2448, 0.3674], ["Si", "2d", 0.5, 0, 0.5], ["P", "4i", 0, 0, 0.2135]], "relaxed_in": "r²SCAN", "before_relaxation": {"source": "a calculated one from the Alexandria database", "space_group": "Immm", "cell": {"a": 3.156, "b": 6.393, "c": 11.774}, "sites": [["Mo", "2a", 0, 0, 0], ["Mo", "8l", 0, 0.2419, 0.3667], ["Si", "2d", 0.5, 0, 0.5], ["P", "4i", 0, 0, 0.2127]]}}, "values": {"formation_energy_eV_per_atom": -0.402, "energy_above_hull_meV_per_atom": 117, "cohesive_energy_eV_per_atom": 5.35, "band_gap_eV": 0.0, "states_at_fermi_level_per_eV_per_atom": 0.59, "unenhanced_sommerfeld_coefficient_mJ_per_K2_per_mol_of_atoms": 1.39, "density_g_per_cm3": 8.06, "volume_Å3_per_atom": 14.67, "magnetic_order": "none", "dimensions_of_bonding": 3, "is_polar": false, "nearest_neighbours_Å": {"Mo–P": 2.38, "Mo–Si": 2.71}, "neighbours": {"Mo1": "2 P at 2.51 Å, 10 Mo (8 at 2.74 and 2 at 3.17 Å) and 2 Si at 3.15 Å", "Mo2": "3 P (1 at 2.38 and 2 at 2.45 Å), 2 Si at 2.71 Å and 9 Mo (2 at 2.74 and 7 at 3.08 to 3.21 Å)", "Si": "10 Mo (8 at 2.71 and 2 at 3.15 Å)", "P": "7 Mo (2 at 2.38, 4 at 2.45 and 1 at 2.51 Å)"}, "shortest_distances_of_other_pairs_Å": {"Si–Si": 3.17}, "lowest_mixture_of_other_formulas": [{"formula": "MoP", "space_group": "P-6m2", "share_of_atoms": 0.5, "formation_energy_eV_per_atom": -0.709, "structure_is_from": "the Materials Project"}, {"formula": "Mo3Si", "space_group": "Pm-3n", "share_of_atoms": 0.5, "formation_energy_eV_per_atom": -0.329, "structure_is_from": "the Materials Project"}], "energy_above_that_mixture_meV_per_atom": 117}, "notes_on_the_results": {"notes": ["Through its 2 P, Mo1 shares corners with 12 Mo (Mo–P–Mo 67 to 140°). Through its 3 P, Mo2 shares edges with 3 Mo, and corners with 12 Mo (Mo–P–Mo 67 to 140°). That count leaves out Si.", "No lower state came from starting with parallel or opposed spins."]}, "run_times": {"relaxation_and_ground_state": ["The learned potential PET-MAD, first guess at the structure, which DFT may not use (8 atoms): 13 s on 4 vCPUs (Intel Xeon).", "r²SCAN single point, 10 runs (8 atoms): from 5 s (288 k-points, light settings) to 18 s (960 k-points) on 4 vCPUs, summing to 1.7 min.", "r²SCAN single point, 2 runs (16 atoms, 160 k-points, spin-polarised, light settings): 12 s each on 16 vCPUs.", "r²SCAN relaxation (8 atoms, 432 k-points, 5 steps): 7 s on 16 vCPUs (AMD EPYC).", "r²SCAN single point with band energies (8 atoms, 432 k-points, bands at 307 k-points): 7 s on 16 vCPUs (AMD EPYC).", "Together these used 18 vCPU-minutes."]}}